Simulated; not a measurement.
{"formula": "Cs3Nb2AsSe11", "space_group": "Cc", "property": "relaxed structure and ground state", "method": {"name": "r²SCAN0", "program": "dft", "in_general": "The crystal is relaxed with density functional theory in a plane-wave PAW code, using r²SCAN0, a hybrid of r²SCAN with a quarter of exact exchange, with spin. DFT starts from a learned potential's guess (PET-MAD or PET-OMat) where that lies near the starting structure, and from the starting structure too where the guess goes far. A few collinear magnetic orders are tried wherever a moment survives, and the relaxation keeps the starting symmetry unless such an order lowers it. All this is at 0 K, for perfectly ordered crystals, without zero-point energy, spin–orbit coupling, a Hubbard U or long-range dispersion forces. Here r²SCAN relaxes each crystal first and searches its magnetic orders. r²SCAN0 then relaxes it again on a coarser k-mesh, and its energy is corrected to the usual mesh by the change that r²SCAN shows between the two. In HSE06, where we tested it, that leaves an error of about 2 meV per atom in an insulator, and up to 20 in a metal. Where both functionals give a crystal no moments and a gap of over 0.15 eV, and r²SCAN shows that the coarser mesh displaces its structure, that is corrected in the same way.", "caveats": ["Here k is in the reciprocal axes of the conventional cell. r²SCAN0 is meant for wide gaps. In our tests, those that it put under 5 eV were 0.8 eV too wide on average."]}, "structure": {"cell": {"a": 15.42, "b": 14.106, "c": 10.347, "beta": 97.7}, "sites": [["Cs", "4a", 0, 0.0679, 0], ["Cs", "4a", 0.1099, 0.4203, 0.7587], ["Cs", "4a", 0.2536, 0.0753, 0.669], ["Nb", "4a", 0.1974, 0.2314, 0.2737], ["Nb", "4a", 0.3822, 0.2975, 0.0903], ["As", "4a", 0.465, 0.1649, 0.8332], ["Se", "4a", 0.0259, 0.1652, 0.6724], ["Se", "4a", 0.0924, 0.3043, 0.0858], ["Se", "4a", 0.1141, 0.3366, 0.4276], ["Se", "4a", 0.1342, 0.0894, 0.3283], ["Se", "4a", 0.2058, 0.2105, 0.0244], ["Se", "4a", 0.2969, 0.4516, 0.0271], ["Se", "4a", 0.3005, 0.4016, 0.2411], ["Se", "4a", 0.3197, 0.2592, 0.4684], ["Se", "4a", 0.3629, 0.1757, 0.293], ["Se", "4a", 0.3983, 0.1151, 0.0192], ["Se", "4a", 0.4001, 0.316, 0.8423]], "relaxed_in": "r²SCAN0", "starting_structure": "a measured one from the Crystallography Open Database", "before_relaxation": {"space_group": "Cc", "cell": {"a": 15.254, "b": 13.748, "c": 10.187, "beta": 98.37}, "sites": [["Cs", "4a", 0, 0.0683, 0], ["Cs", "4a", 0.1088, 0.4239, 0.7581], ["Cs", "4a", 0.2521, 0.0761, 0.6726], ["Nb", "4a", 0.1986, 0.2302, 0.2736], ["Nb", "4a", 0.3805, 0.2973, 0.0875], ["As", "4a", 0.4662, 0.1649, 0.8272], ["Se", "4a", 0.0277, 0.1669, 0.6697], ["Se", "4a", 0.0895, 0.3078, 0.084], ["Se", "4a", 0.1156, 0.336, 0.4323], ["Se", "4a", 0.1316, 0.0873, 0.3293], ["Se", "4a", 0.2045, 0.2109, 0.0186], ["Se", "4a", 0.2949, 0.4583, 0.0279], ["Se", "4a", 0.3017, 0.4036, 0.2461], ["Se", "4a", 0.3247, 0.2558, 0.4738], ["Se", "4a", 0.3655, 0.17, 0.2918], ["Se", "4a", 0.3957, 0.1104, 0.0126], ["Se", "4a", 0.3973, 0.3198, 0.8341]]}}, "values": {"volume_Å3_per_atom": 32.8, "density_g_per_cm3": 4.55, "formation_energy_eV_per_atom": -0.958, "band_gap_eV": 2.87, "least_direct_gap_eV": 2.97, "magnetic_order": "none"}, "measured": ["Measured at an unlisted temperature: a = 15.254 Å, b = 13.748 Å, c = 10.187 Å and β = 98.37° (Do and Kanatzidis, Journal of Alloys and Compounds 381, 41, 2004; COD 1536475). The relaxed volume is 5.5% larger. In the measured cell, the relaxed fractional coordinates put every atom within 0.11 Å of its measured place."], "notes_on_the_results": {"notes": ["Relaxed Cs₃Nb₂AsSe₁₁: space group Cc, 34 atoms in the primitive cell, 32.80 Å³ per atom, 4.55 g/cm³", "Neighbours: Cs1 has 11 Se at 3.58 to 4.37 Å and 2 Nb at 4.38 and 4.51 Å [1 more Se at 4.57 Å]. Cs2 has 11 Se at 3.63 to 4.38 Å and 1 As at 4.24 Å [1 more Se at 4.68 Å]. Cs3 has 10 Se at 3.51 to 4.33 Å and 1 As at 3.69 Å [2 more Se at 4.66 to 4.80 Å]. Nb1 has 7 Se at 2.33 to 2.92 Å [distorted NbSe₇ pentagonal bipyramid]. Nb2 has 7 Se at 2.33 to 2.98 Å [distorted NbSe₇ pentagonal bipyramid]. As has 3 Se (1 at 2.36, 1 at 2.37 and 1 at 2.41 Å) and 2 Cs at 3.69 and 4.24 Å. Se1 and Se4 have 1 Nb at 2.33 Å and 4 Cs at 3.51 to 3.89 Å. Se2 has 1 Se at 2.35 Å, 1 Nb at 2.57 Å (Se–Se–Nb 64°) and 3 Cs (1 at 3.69, 1 at 3.80 and 1 at 4.27 Å). Se3 has 1 As at 2.37 Å, 1 Nb at 2.63 Å (As–Se–Nb 106°) and 2 Cs at 3.63 and 3.84 Å. Se5 has 1 Se at 2.35 Å, 2 Nb at 2.62 and 2.98 Å and 4 Cs at 3.74 to 4.33 Å. Se6 and Se8 have 1 Se at 2.32 to 2.33 Å, 1 Nb at 2.58 to 2.60 Å (Se–Se–Nb 64 to 65°) and 2 Cs at 3.56 to 3.75 Å. Se7 has 1 Se at 2.32 Å, 2 Nb at 2.59 and 2.92 Å and 2 Cs at 3.82 and 3.89 Å. Se9 has 1 Se at 2.33 Å, 2 Nb at 2.65 and 2.76 Å and 2 Cs at 4.05 and 4.10 Å. Se10 and Se11 have 1 As at 2.36 to 2.41 Å, 1 Nb at 2.63 to 2.70 Å (As–Se–Nb 90 to 93°) and 3 Cs at 3.86 to 4.37 Å. The shortest Nb–Nb distance is 3.75 Å.", "Formation energy: −0.958 eV per atom, from bcc Cs (space group Im-3m), bcc Nb (space group Im-3m), grey As (space group R-3m) and trigonal Se (space group P3_121).", "Magnetism: no moments.", "r²SCAN had relaxed the crystal to 33.01 Å³ per atom.", "Band gap (r²SCAN0): 2.87 eV, indirect, from Γ to a point near k = (0.93, 0, −0.54). The least direct gap is 2.97 eV, at a point near k = (0.83, 0, −0.5). On this structure r²SCAN's gap is 1.52 eV, and its least direct gap is 1.62 eV. Here k is in the reciprocal axes of the conventional cell. r²SCAN0 is meant for wide gaps. In our tests, those that it put under 5 eV were 0.8 eV too wide on average."]}, "run_times": {"this_calculation": ["The learned potential PET-MAD, first guess at the structure, which DFT may not use (34 atoms): 17 s on 4 vCPUs (AMD EPYC).", "r²SCAN single point, 3 runs (34 atoms): from 37 s (12 k-points, spin-polarised) to 80 s (4×4×4 k-mesh) on 16 vCPUs, summing to 2.8 min.", "r²SCAN single point (34 atoms, 9 k-points): 20 s on 4 vCPUs (AMD EPYC).", "r²SCAN relaxation (34 atoms, 12 k-points, 9 steps): 84 s on 16 vCPUs (AMD EPYC).", "r²SCAN0 relaxation (34 atoms, 9 k-points, 8 steps): 2.7 min on 32 vCPUs (AMD EPYC).", "r²SCAN single point with band energies, 4 runs (34 atoms, 12 k-points): from 31 s (bands at 7 k-points) to 2.5 min (bands at 29 k-points) on 16 vCPUs, summing to 5.7 min.", "r²SCAN0 single point with band energies (34 atoms, 9 k-points, bands at 2 k-points): 90 s on 32 vCPUs (AMD EPYC).", "Together these used 4.9 vCPU-hours."]}}